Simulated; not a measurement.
{"formula": "K2SrCr2O8", "space_group": "R-3m", "property": "infrared spectrum", "method": {"name": "r²SCAN, from the harmonic vibrations at Γ and the Born charges", "program": "dft", "known_error": "In our tests of r²SCAN on 200 measured infrared and Raman lines of 41 crystals, half of the frequencies were within 1.6% and nine in ten within 7%, soft ones worst, but no intensity was compared with a measurement."}, "notes": ["By symmetry, the optical modes are 5A1g + 6Eg, seen in Raman spectra alone; 5A2u + 6Eu, seen in infrared spectra alone; and A1u + A2g, seen in neither.", "Only a few kinds of bond are examined in naming a mode's motion, so it may also stretch others.", "The lines are at their harmonic, transverse frequencies, and a negative one is imaginary. Stability away from Γ wasn't calculated. Intensities are areas, averaged over directions and for a mole of the formula as it's written. A relative one has the largest as 100, and is null where symmetry forbids the line. Brackets give the direction of the field that is absorbed. Only the main shares of the kinetic energy are given.", "The remaining notes are on the crystal's structure and ground state.", "In a chromate or an alkali metal's vanadate, the gap in r²SCAN can be too wide, as four were by 15 to 23% in our tests."], "caution": "Some of these results are doubtful; see the notes after them.", "structure": {"cell": {"a": 5.641, "c": 21.059}, "sites": [["K", "6c", 0, 0, 0.1986], ["Sr", "3a", 0, 0, 0], ["Cr", "6c", 0, 0, 0.4011], ["O", "6c", 0, 0, 0.3238], ["O", "18h", 0.1591, 0.8409, 0.5735]], "relaxed_in": "r²SCAN", "starting_structure": "a calculated one from the Materials Cloud three-dimensional crystals database, as copied in the data set Massive Atomic Diversity"}, "values": {"infrared_active_lines": 11, "strongest_line_cm-1": null, "as_calculated_for_the_unstable_structure": {"strongest_line_cm-1": 909, "its_intensity_km_per_mol": 3289, "total_intensity_km_per_mol": 5440, "highest_polar_longitudinal_frequency_cm-1": 1011, "lines": [{"frequency_cm-1": -53, "symmetry": "Eu (⊥ c)", "relative_intensity": 4, "raman_active": false, "kinetic_energy": "O 52%, Sr 43%"}, {"frequency_cm-1": 103, "symmetry": "Eg", "relative_intensity": null, "raman_active": true, "kinetic_energy": "O 63%, Cr 36%", "motion": "shifts CrO₄ groups"}, {"frequency_cm-1": 106, "symmetry": "A2g", "relative_intensity": null, "raman_active": false, "kinetic_energy": "O 100%", "motion": "turns CrO₄ groups"}, {"frequency_cm-1": 113, "symmetry": "Eu (⊥ c)", "relative_intensity": 6, "raman_active": false, "kinetic_energy": "K 78%"}, {"frequency_cm-1": 114, "symmetry": "A1u", "relative_intensity": null, "raman_active": false, "kinetic_energy": "O 100%", "motion": "turns CrO₄ groups"}, {"frequency_cm-1": 125, "symmetry": "Eg", "relative_intensity": null, "raman_active": true, "kinetic_energy": "K 74%, O 25%"}, {"frequency_cm-1": 132, "symmetry": "A1g", "relative_intensity": null, "raman_active": true, "kinetic_energy": "K 44%, Cr 30%, O 26%", "motion": "shifts CrO₄ groups"}, {"frequency_cm-1": 142, "symmetry": "Eg", "relative_intensity": null, "raman_active": true, "kinetic_energy": "O 66%, K 25%"}, {"frequency_cm-1": 164, "symmetry": "Eu (⊥ c)", "relative_intensity": 12, "raman_active": false, "kinetic_energy": "O 63%, Sr 30%"}, {"frequency_cm-1": 165, "symmetry": "A2u (∥ c)", "relative_intensity": 0, "raman_active": false, "kinetic_energy": "Sr 78%"}, {"frequency_cm-1": 176, "symmetry": "A1g", "relative_intensity": null, "raman_active": true, "kinetic_energy": "K 56%, O 22%, Cr 22%"}, {"frequency_cm-1": 181, "symmetry": "A2u (∥ c)", "relative_intensity": 7, "raman_active": false, "kinetic_energy": "K 74%"}, {"frequency_cm-1": 364, "symmetry": "Eg", "relative_intensity": null, "raman_active": true, "kinetic_energy": "O 100%", "motion": "bends CrO₄ groups"}, {"frequency_cm-1": 375, "symmetry": "Eu (⊥ c)", "relative_intensity": 0, "raman_active": false, "kinetic_energy": "O 100%", "motion": "bends CrO₄ groups"}, {"frequency_cm-1": 396, "symmetry": "Eu (⊥ c)", "relative_intensity": 1, "raman_active": false, "kinetic_energy": "O 76%, Cr 24%", "motion": "bends CrO₄ groups"}, {"frequency_cm-1": 418, "symmetry": "A2u (∥ c)", "relative_intensity": 3, "raman_active": false, "kinetic_energy": "O 79%, Cr 21%", "motion": "bends CrO₄ groups"}, {"frequency_cm-1": 418, "symmetry": "Eg", "relative_intensity": null, "raman_active": true, "kinetic_energy": "O 80%, Cr 20%", "motion": "bends CrO₄ groups"}, {"frequency_cm-1": 436, "symmetry": "A1g", "relative_intensity": null, "raman_active": true, "kinetic_energy": "O 85%", "motion": "bends CrO₄ groups"}, {"frequency_cm-1": 909, "symmetry": "Eg", "relative_intensity": null, "raman_active": true, "kinetic_energy": "O 65%, Cr 35%", "motion": "stretches Cr–O antisymmetrically"}, {"frequency_cm-1": 909, "symmetry": "Eu (⊥ c)", "relative_intensity": 100, "raman_active": false, "kinetic_energy": "O 65%, Cr 35%", "motion": "stretches Cr–O antisymmetrically"}, {"frequency_cm-1": 913, "symmetry": "A2u (∥ c)", "relative_intensity": 5, "raman_active": false, "kinetic_energy": "O 95%", "motion": "stretches Cr–O"}, {"frequency_cm-1": 920, "symmetry": "A1g", "relative_intensity": null, "raman_active": true, "kinetic_energy": "O 99%", "motion": "stretches Cr–O symmetrically"}, {"frequency_cm-1": 962, "symmetry": "A1g", "relative_intensity": null, "raman_active": true, "kinetic_energy": "O 68%, Cr 32%", "motion": "stretches Cr–O antisymmetrically"}, {"frequency_cm-1": 965, "symmetry": "A2u (∥ c)", "relative_intensity": 27, "raman_active": false, "kinetic_energy": "O 74%, Cr 26%", "motion": "stretches Cr–O antisymmetrically"}]}}, "ground_state": {"method": "r²SCAN", "program": "dft", "energy_above_hull_meV_per_atom": 0, "magnetic_order": "none"}, "notes_on_the_results": {"notes": ["No line or strength counts as a value, since the structure is unstable.", "The Born charges, as means over directions and each element's atoms, are 1.37 for K, 2.58 for Sr, 2.89 for Cr and −1.39 for O. A line's dipole needn't follow from the mean Born charges, since their principal values run from 1.81 to 2.96 for Sr and from −2.78 to −0.67 for O.", "An imaginary frequency means that in r²SCAN the crystal would distort along that vibration. Moving the atoms along the vibration at 53i cm⁻¹ would lower the space group to Cm or C2, or further, depending on how its components are combined."]}, "run_times": {"this_property": ["r²SCAN DFPT Γ-point phonons, permittivity and Born charges with their ground state (13 atoms, 4×4×4 k-mesh, further k-points of its own for the field's response): 21 s on 16 vCPUs (AMD EPYC)."]}}